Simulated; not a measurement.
{"formula": "C8H8Br2CoN2S2", "space_group": "C2/c", "property": "relaxed structure and formation energy", "method": {"name": "r²SCAN+rVV10", "program": "dft", "known_error": "On molecular and organic crystals with hydrogen in our tests, none with a Hubbard U, it put 14 formation energies 0.1 eV per atom below their measured enthalpies, and made volumes 5% too small, on average. Its competing phases and elements may have used one too. Put on one zero, their energies agreed within 0.13 meV per atom in nine of ten, but about one magnetic run in fifty ended in another state."}, "notes": ["The hull is built from a list of measured and predicted phases of these elements, in the same method. Most of those were relaxed by a learned potential and then loosely by DFT, which in a few left the potential's cell as it was.", "In our tests the cohesive energies of 22 transition metals missed by 0.4 eV per atom on average, and a compound carries its elements' errors in proportion.", "The formation energy leaves out zero-point energy, which matters with so much hydrogen, and in our tests those of compounds rich in N–H bonds lay 0.06 to 0.19 eV per atom below their measured enthalpies.", "An organic compound can lie far above the hull and still keep, since its bonds change only over high barriers.", "The groups are judged by their atoms' distances, and leave out bonds to metals.", "A label such as H1 counts that element's sites, in the structure's order.", "Our list of phases has no other structure of this formula, so none was compared.", "Without a U, the gap in r²SCAN+rVV10 of a compound with moments on an open d shell can be several times too narrow.", "r²SCAN+rVV10 can choose the wrong magnetic order, or give one to a crystal that really has none."], "values": {"formation_energy_eV_per_atom": -0.153, "energy_above_hull_meV_per_atom": 226, "cohesive_energy_eV_per_atom": 4.68, "band_gap_eV": 1.5, "gap_is_direct": false, "least_direct_gap_eV": 1.54, "density_g_per_cm3": 2.33, "volume_Å3_per_atom": 12.88, "magnetic_order": "antiferromagnetic", "kind_of_order_is_decided_in_this_method": true, "net_moment_μB_per_formula_unit": 0.0, "covalent_groups_of_non_metals_per_formula_unit": {"C8H8N2S2": 1}, "dimensions_of_bonding": 1, "is_polar": false, "nearest_neighbours_Å": {"N–H": 1.02, "H–C": 1.08, "N–C": 1.32, "C–C": 1.38, "C–S": 1.7, "Co–S": 2.27, "Co–Br": 2.38}, "neighbours": {"N": "2 H at 1.02 Å (117° apart) and 1 C at 1.32 Å", "H1, H2 and H4": "1 C at 1.08 Å", "H3": "1 N at 1.02 Å, facing 1 Br at 2.52 Å (N–H···Br 162°)", "H5": "1 N at 1.02 Å, facing 1 Br at 2.43 Å (N–H···Br 161°)", "Co": "2 S at 2.27 Å and 2 Br at 2.38 Å [CoS₂Br₂ tetrahedron, angles 99 to 114°]", "C1, C2 and C3": "1 H at 1.08 Å and 2 C at 1.38 to 1.40 Å (C–C–C 120°)", "C4": "3 C (2 at 1.40 and 1 at 1.47 Å)", "C5": "1 N at 1.32 Å, 1 C at 1.47 Å (N–C–C 119°) and 1 S at 1.70 Å", "S": "1 C at 1.70 Å and 1 Co at 2.27 Å (C–S–Co 110°)", "Br": "1 Co at 2.38 Å"}, "lowest_mixture_of_other_formulas": [{"formula": "NH4Br", "space_group": "P-43m", "share_of_atoms": 0.522, "formation_energy_eV_per_atom": -0.6, "structure_is_from": "the Materials Project"}, {"formula": "C", "share_of_atoms": 0.348}, {"formula": "CoS2", "space_group": "Pa-3", "share_of_atoms": 0.13, "formation_energy_eV_per_atom": -0.504, "structure_is_from": "the Materials Project"}], "energy_above_that_mixture_meV_per_atom": 226}, "measured": ["Measured at an unlisted temperature: a = 10.610 Å, b = 16.175 Å, c = 7.508 Å and β = 104.83° (Lytvynenko et al., New Journal of Chemistry, 2011; COD 7052724). The relaxed volume is 4.9% smaller. In the measured cell, the relaxed fractional coordinates put every atom but H within 0.11 Å of its measured place, and every H within 0.20 Å. A measured place of H is often rough, above all where it was found with X-rays, which hardly see H and put it too near the atom that it is bonded to.", "Measured: volume 13.54 Å³/atom (293 K, diffraction)."], "structure": {"cell": {"a": 10.464, "b": 15.94, "c": 7.299, "beta": 103.33}, "sites": [["N", "8f", 0.2496, 0.1562, 0.1246], ["H", "4e", 0, 0.3346, 0.25], ["H", "4e", 0, 0.645, 0.25], ["H", "8f", 0.1619, 0.1854, 0.0756], ["H", "8f", 0.1983, 0.4115, 0.4121], ["H", "8f", 0.1872, 0.3159, 0.7649], ["Co", "4e", 0, 0.8788, 0.25], ["C", "4e", 0, 0.4025, 0.25], ["C", "4e", 0, 0.577, 0.25], ["C", "8f", 0.1112, 0.4457, 0.3421], ["C", "8f", 0.1131, 0.4665, 0.8398], ["C", "8f", 0.2346, 0.4215, 0.9284], ["S", "8f", 0.1505, 0.0285, 0.9055], ["Br", "8f", 0.081, 0.2102, 0.5401]], "relaxed_in": "r²SCAN+rVV10", "before_relaxation": {"source": "a measured one from the Crystallography Open Database", "space_group": "C2/c", "cell": {"a": 10.61, "b": 16.175, "c": 7.508, "beta": 104.83}, "sites": [["N", "8f", 0.2467, 0.1521, 0.1332], ["H", "4e", 0, 0.3468, 0.25], ["H", "4e", 0, 0.633, 0.25], ["H", "8f", 0.1762, 0.1788, 0.0848], ["H", "8f", 0.1856, 0.4168, 0.3984], ["H", "8f", 0.1936, 0.3256, 0.7806], ["Co", "4e", 0, 0.8756, 0.25], ["C", "4e", 0, 0.4043, 0.25], ["C", "4e", 0, 0.5755, 0.25], ["C", "8f", 0.1114, 0.4461, 0.338], ["C", "8f", 0.1133, 0.4666, 0.8367], ["C", "8f", 0.2367, 0.4228, 0.9244], ["S", "8f", 0.1513, 0.0295, 0.9073], ["Br", "8f", 0.0783, 0.2114, 0.5439]]}}, "notes_on_the_results": {"notes": ["DFT reaches this structure both by itself and after a learned potential has taken the relaxation's first steps. No distortion of lower symmetry was looked for, except any that an order of spins or orbitals brings, so the crystal may be unstable against one.", "The strongest bonds, judged by their lengths, form chains, and the shortest contact between those is H–Br at 2.43 Å. Between atoms other than H it is C–S at 3.41 Å.", "The formation energy is relative to N₂ molecules, H₂ molecules, ferromagnetic fcc Co (lower in r²SCAN+rVV10 than its usual form), graphite, orthorhombic S₈ and solid Br₂.", "The band gap is indirect, from the zone-boundary point k = (0, 1, 0.5) to the zone-boundary point k = (0, 1, 0). The least direct gap lies at the zone-boundary point k = (0, 1, 0). Here k is in the reciprocal axes of the conventional cell."]}, "run_times": {"relaxation_and_ground_state": ["The learned potential PET-OMat, first guess at the structure, which DFT may not use (46 atoms): 19 s on 4 vCPUs (AMD EPYC).", "r²SCAN+rVV10 single point, 14 runs: from 6 s (46 atoms, 12 k-points, light settings) to 20 s (92 atoms, 6 k-points, spin-polarised, light settings) on 16 vCPUs (AMD EPYC), summing to 3.2 min.", "r²SCAN+rVV10 relaxation, 5 runs (46 atoms, spin-polarised): from 25 s (24 k-points, 3 steps) to 55 s (18 k-points, 12 steps) on 16 vCPUs (AMD EPYC), summing to 3.2 min.", "r²SCAN+rVV10 single point with band energies, 2 runs (46 atoms, 80 k-points, spin-polarised): 90 s (bands at 26 k-points) and 95 s (bands at 51 k-points) on 16 vCPUs (AMD EPYC).", "Together these used 2.6 vCPU-hours."]}}